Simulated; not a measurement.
{"formula": "Ba6Sn2NS", "space_group": "Fm-3m", "property": "Mössbauer parameters", "of": {"nucleus": "119Sn"}, "method": {"name": "r²SCAN+rVV10", "program": "dft", "known_error": "In our tests its isomer shifts missed 27 measured ones by 0.12 mm/s on average, and its splittings were typically a quarter off, and too large for tin(II)."}, "notes": ["The parameters are for atoms at rest. Velocities are for the γ ray of 23.87 keV.", "The hyperfine field rests on the calculated magnetic order, leaves out its orbital and dipolar parts, and isn't given as a value. At Sb in Pd₂MnSb it was 15% too large (Phys. Rev. C 13, OSTI 7362589).", "The isomer shift is against CaSnO₃ or SnO₂, from the density at the nucleus by a straight line that is fitted to the measured shifts of 27 sites. How well it ranks similar crystals hasn't been tested.", "The values leave out spin–orbit coupling."], "caution": "Some of these results are doubtful; see the notes after them.", "values": {"sites": {"Sn": {"isomer_shift_mm_per_s": 2.0, "quadrupole_splitting_mm_per_s": 0, "contact_hyperfine_field_T": null}}}, "structure": {"cell": {"a": 11.463}, "sites": [["Ba", "24e", 0.2359, 0, 0], ["Sn", "8c", 0.25, 0.25, 0.25], ["N", "4a", 0, 0, 0], ["S", "4b", 0.5, 0.5, 0.5]], "relaxed_in": "r²SCAN+rVV10", "starting_structure": "a calculated one from the Alexandria database"}, "ground_state": {"method": "r²SCAN+rVV10", "program": "dft", "energy_above_hull_meV_per_atom": 84, "magnetic_order": "ferromagnetic", "kind_of_order_is_decided_in_this_method": false}, "notes_on_the_results": {"notes": ["The run for the nuclei lost most of the crystal's weak moments, so its values aren't those of the magnetic state.", "At Sn the calculation gives a contact hyperfine field of −0.1 T, counted as positive along the crystal's net spin moment.", "By Löwdin's projections, Sn's valence shell holds 1.50 s and 3.12 p electrons. These counts move charge from anions to cations, so they compare only between sites with like neighbours, and to about 0.03 electron. In a few test crystals an s electron was worth about +3.6 mm/s of shift, and a p electron −0.4.", "The remaining notes are on the crystal's structure and ground state.", "The magnetic order is undecided, since the lowest states are too close to rank with confidence. DFT often gives a metal weak moments that the real one lacks, so this one's may not be real."]}, "run_times": {"this_property": ["r²SCAN+rVV10 single point with electric field gradients, 2 runs (10 atoms, spin-polarised): 25 s (8×8×8 k-mesh) and 59 s (10×10×10 k-mesh) on 16 vCPUs (AMD EPYC).", "r²SCAN+rVV10 single point (10 atoms, 6×6×6 k-mesh, spin-polarised): 58 s on 4 vCPUs (AMD EPYC).", "Together these used 26 vCPU-minutes."]}}